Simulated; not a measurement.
{"formula": "SrPbGeO4", "space_group": "P2_12_12_1", "property": "relaxed structure and formation energy", "method": {"name": "r²SCAN", "program": "dft", "known_error": "On oxides and halides in our tests, it missed measured formation enthalpies by 0.07 eV per atom and volumes by 1% on average. Its competing phases and elements may have used one too. Put on one zero, their energies agreed within 0.13 meV per atom in nine of ten, but about one magnetic run in fifty ended in another state."}, "notes": ["A learned potential took the relaxation's first steps, and DFT finished it. No distortion of lower symmetry was looked for, except any that an order of spins or orbitals brings, so the crystal may be unstable against one.", "The values with spin–orbit coupling rest on a further run, with no atom moved. All the others leave it out. In our tests on four compounds of Pb, formation energies lay 0.12 eV per atom below measured enthalpies on average without the coupling, and 0.03 below with it.", "The hull is built from a list of measured and predicted phases of these elements, in the same method. Most of those were relaxed by a learned potential and then loosely by DFT, which in a few left the potential's cell as it was.", "Without spin–orbit coupling, which lowers free atoms of Tl, Pb, Bi and Po, the cohesive energy is too high.", "A label such as O1 counts that element's sites, in the structure's order.", "The formation energy is relative to fcc Sr (ferromagnetic in r²SCAN, unlike the real metal; the moments lower that metal by about 8 meV per Sr atom), fcc Pb, diamond Ge and O₂ molecules.", "Our list of phases has no other structure of this formula, so none was compared.", "The gap in r²SCAN is typically 20 to 30% too narrow, by our tests.", "With spin–orbit coupling a gap in r²SCAN is usually too narrow, so it needn't be nearer the real one than the gap without."], "values": {"formation_energy_eV_per_atom": -2.175, "energy_above_hull_meV_per_atom": 0, "cohesive_energy_eV_per_atom": 5.01, "band_gap_eV": 4.04, "gap_is_direct": false, "least_direct_gap_eV": 4.1, "density_g_per_cm3": 6.54, "volume_Å3_per_atom": 15.66, "magnetic_order": "none", "formation_energy_with_spin_orbit_eV_per_atom": -2.135, "band_gap_with_spin_orbit_eV": 3.73, "least_direct_gap_with_spin_orbit_eV": 3.74, "dimensions_of_bonding": 3, "is_polar": false, "nearest_neighbours_Å": {"Ge–O": 1.74, "Pb–O": 2.25, "Sr–O": 2.47}, "neighbours": {"Sr": "8 O at 2.47 to 2.73 Å", "Pb": "3 O (1 at 2.25, 1 at 2.33 and 1 at 2.35 Å) [distorted PbO₃ trigonal pyramid]", "Ge": "4 O (1 at 1.74, 1 at 1.76 and 2 at 1.77 Å) [GeO₄ tetrahedron, angles 104 to 118°]", "O1, O2 and O3": "1 Ge at 1.76 to 1.77 Å, 1 Pb at 2.25 to 2.35 Å and 2 Sr at 2.55 to 2.73 Å", "O4": "1 Ge at 1.74 Å and 2 Sr at 2.47 and 2.63 Å"}, "shortest_distances_of_other_pairs_Å": {"Pb–Ge": 3.25, "Sr–Ge": 3.34, "Sr–Pb": 3.57, "Sr–Sr": 3.77}, "lowest_mixture_of_other_formulas": [{"formula": "SrGeO3", "space_group": "P-1", "share_of_atoms": 0.714, "formation_energy_eV_per_atom": -2.521, "structure_is_from": "the Materials Project"}, {"formula": "PbO", "space_group": "P4/nmm", "share_of_atoms": 0.286, "formation_energy_eV_per_atom": -1.248, "structure_is_from": "the Materials Project"}], "energy_above_that_mixture_meV_per_atom": -17}, "structure": {"cell": {"a": 6.008, "b": 7.323, "c": 9.966}, "sites": [["Sr", "4a", 0.0209, 0.2484, 0.2075], ["Pb", "4a", 0.0681, 0.4371, 0.592], ["Ge", "4a", 0.0247, 0.9634, 0.587], ["O", "4a", 0.0458, 0.5607, 0.0693], ["O", "4a", 0.1075, 0.7374, 0.5499], ["O", "4a", 0.2114, 0.4898, 0.8082], ["O", "4a", 0.2493, 0.9455, 0.1738]], "relaxed_in": "r²SCAN", "before_relaxation": {"source": "a calculated one from the Materials Project", "space_group": "P2_12_12_1", "cell": {"a": 6.069, "b": 7.42, "c": 10.063}, "sites": [["Sr", "4a", 0.019, 0.2489, 0.209], ["Pb", "4a", 0.0656, 0.4382, 0.5911], ["Ge", "4a", 0.024, 0.9624, 0.5872], ["O", "4a", 0.0448, 0.5612, 0.069], ["O", "4a", 0.1053, 0.7366, 0.5491], ["O", "4a", 0.2115, 0.4875, 0.8073], ["O", "4a", 0.2483, 0.9486, 0.1741]]}}, "notes_on_the_results": {"notes": ["Through its 8 O, Sr shares faces with 2 Sr and 1 Pb, edges with 1 Pb and 2 Ge, and corners with 2 Sr, 1 Pb and 4 Ge. Through its 3 O, Pb shares a face with 1 Sr, an edge with 1 Sr, and corners with 1 Sr and 3 Ge. Through its 4 O, Ge shares edges with 2 Sr, and corners with 4 Sr and 3 Pb.", "The relaxed crystal is itself among the listed phases, one from the Materials Project, and the Materials Project or the COD lists a sample in its space group.", "No moments survive from a start with parallel spins.", "The band gap is indirect, from a point near k = (0.29, 0.44, 0) to a point near k = (0.5, 0.29, 0.5). The least direct gap lies at a point near k = (0, 0.42, 0). Here k is in the reciprocal axes of the conventional cell."]}, "run_times": {"relaxation_and_ground_state": ["r²SCAN single point, 3 runs (28 atoms): from 17 s (18 k-points) to 42 s (90 k-points) on 4 vCPUs, summing to 97 s.", "r²SCAN relaxation (28 atoms, 24 k-points, 5 steps): 53 s on 4 vCPUs (Intel Xeon 6975P-C).", "r²SCAN single point with band energies, 3 runs (28 atoms, 24 k-points): from 56 s (bands at 17 k-points) to 2.5 min (bands at 59 k-points) on 4 vCPUs (Intel Xeon), summing to 5.1 min.", "r²SCAN+SOC single point with band energies (28 atoms, 18 k-points, bands at 14 k-points): 2.7 min on 4 vCPUs (Intel Xeon 6975P-C).", "r²SCAN+SOC single point with band energies (28 atoms, 18 k-points, with a search for the band edges over many further k-points): 5 s on one H100 GPU.", "Together these used 41 vCPU-minutes and 5 s of an H100."]}}